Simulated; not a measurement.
{"formula": "MgZnV4O10", "space_group": "Amm2", "property": "effective masses", "method": {"name": "r²SCAN+U without spin–orbit coupling or phonons, as the bare bands' conductivity masses, averaged over each edge's carriers at 300 K", "program": "The DFT code and BoltzTraP2 26.3.1"}, "notes": ["A carrier's mass is the harmonic mean over directions.", "The distance to the next band is the least at one k-point, among the states within 0.1 eV of the edge.", "The moments are held in their order, which a real crystal may have lost at 300 K. Another order, even of nearly the same energy, can halve or double a heavy mass.", "Values are capped at 50 mₑ. A heavier mass is only rough, and the interpolation's noise can make it far too light.", "These masses can depend strongly on the U, and with the same U two codes differed by a quarter in one of our tests. Real carriers in such a crystal may hop as small polarons, which are left out.", "Coordinates of k are in the reciprocal axes of the conventional cell.", "The remaining notes are on the crystal's structure and ground state.", "r²SCAN+U can choose the wrong magnetic order, or give one to a crystal that really has none.", "A U can give moments to a compound with one d electron that really has none, as it does the metal SrVO₃, and VO₂, whose ions really pair."], "caution": "Some of these results are doubtful; see the notes after them.", "structure": {"cell": {"a": 11.125, "b": 3.639, "c": 10.029}, "sites": [["Mg", "2a", 0, 0, 0], ["Zn", "2b", 0.5, 0, 0.2128], ["V", "4c", 0.1513, 0, 0.3089], ["V", "4c", 0.3466, 0, 0.9071], ["O", "2a", 0, 0, 0.4112], ["O", "2b", 0.5, 0, 0.8049], ["O", "4c", 0.1221, 0, 0.1503], ["O", "4c", 0.1723, 0, 0.8748], ["O", "4c", 0.3243, 0, 0.3437], ["O", "4c", 0.3781, 0, 0.0654]], "relaxed_in": "r²SCAN+U (U = 1 eV on V)", "starting_structure": "a calculated one from the Materials Project"}, "values": {"electron_mass_mₑ": 6.4, "electron_masses_by_direction_mₑ": {"along b": 2.3, "along c": 26, "along a": "over 50"}, "electron_density_of_states_mass_mₑ": 12, "effective_density_of_conduction_states_at_300_K_per_cm3": 1.1e+21, "conduction_bottom_at": "near k = (0.06, 0.42, 1)", "distance_to_the_next_conduction_band_of_its_spin_eV": 0.04, "hole_mass_mₑ": 6.4, "hole_masses_by_direction_mₑ": {"along b": 2.2, "along c": "over 50", "along a": "over 50"}, "hole_density_of_states_mass_mₑ": 12, "effective_density_of_valence_states_at_300_K_per_cm3": 9.9e+20, "valence_top_at": "near k = (0, 0.49, 0)", "distance_to_the_next_valence_band_of_its_spin_eV": 0.07}, "ground_state": {"method": "r²SCAN+U", "program": "dft", "energy_above_hull_meV_per_atom": 25, "magnetic_order": "antiferromagnetic"}, "notes_on_the_results": {"notes": ["Electrons, whose edge lies at a point near k = (0.06, 0.42, 1): 2.34 mₑ along b, 25.6 along c and 430 along a, with a harmonic mean of 6.40. Their density-of-states mass, with all bands and valleys, is 12.2 mₑ. At the edge's own wavevector, the next band of its spin lies 0.14 eV higher. Among the states within 0.1 eV of the edge, that vertical distance falls to about 0.04 eV.", "Holes, whose edge lies at a point near k = (0, 0.49, 0): 2.17 mₑ along b, 140 along c and 1400 along a, with a harmonic mean of 6.41. Their density-of-states mass, with all bands and valleys, is 11.6 mₑ. At the edge's own wavevector, the next band of its spin lies 0.10 eV lower. Among the states within 0.1 eV of the edge, that vertical distance falls to about 0.07 eV.", "The gap of these bands, 1.96 eV, is well under HSE06's, 3.57, but HSE06 can overstate the gaps of such compounds, so either may be the nearer.", "The remaining notes are on the crystal's structure and ground state.", "Learned potentials relaxed some other structures of this formula and put them higher, and DFT didn't calculate them, so one may still be lower."], "on_the_method": {"known_error": "We have no test on magnets or on bands as narrow as its electrons' and holes', whose masses depend strongly on the functional and the U, and whose real carriers often hop as small polarons."}}, "run_times": {"this_property": ["r²SCAN+U single point with band energies, 5 runs (16 atoms, 192 k-points, spin-polarised): from 30 s (bands at 2 k-points) to 1.7 min (bands at 320 k-points) on 16 vCPUs (AMD EPYC), summing to 4.8 min.", "BoltzTraP2, band interpolation and Boltzmann transport (16 atoms, 12 bands, 345 irreducible k-points): 9 s on 4 vCPUs (AMD EPYC).", "Together these used 77 vCPU-minutes."]}}